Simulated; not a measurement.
{"formula": "BaMoO3(SeO3)", "space_group": "P2_1/c", "property": "point defect", "of": {"defect": "Eu on Ba's site"}, "method": {"name": "r²SCAN supercell at one k-point, searched from several starting structures in PBEsol, corrected for its size, and set against HSE06's band edges", "program": "VASP 6.6.1, with our DFT code for the band edges and the permittivity, and pydefect 0.10.1 for the correction", "known_error": "Levels of a 4f shell weren't checked against measurement, but in r²SCAN Eu's lay 1.1 and 2.9 eV nearer the valence band, in two crystals, than an empirical model of spectra puts them; formation energies were 0.5 eV off for Schottky and Frenkel pairs, nearly all in halides, and a like calculation of neutral oxygen vacancies was 0.8 eV off."}, "notes": ["Charges from +5 to −1 were calculated, in a supercell of 72 atoms whose images lie 10.0 Å apart. There, at one mean-value k-point, away from Γ, VASP relaxed 31 defect structures with PBEsol, and then, with r²SCAN, the best at each charge that the defect held. A relaxation stops, often at its first step in the second functional, once it is predicted to gain under 4 meV more in the first or 8 meV in the second, and that gain is counted. One that runs out of steps may have up to 50 meV left. The size correction (after Kumagai and Oba) uses a static permittivity of 10.4 to 14.5 by axis.", "Each charge's spin was set by Hund's rule. Only the nearest neighbours are listed, so longer bonds may be left out.", "The remaining notes are on the crystal's structure and ground state.", "In a wide-gap oxide of Ti, V, Nb, Ta, Mo or W, the gap in r²SCAN is typically 0 to 15% below the measured edge of absorption, by our tests."], "caution": "Some of these results are doubtful; see the notes after them.", "values": {"stable_charges": null, "transition_levels": null}, "structure": {"cell": {"a": 6.274, "b": 10.217, "c": 8.399, "beta": 95.21}, "sites": [["Ba", "4e", 0.2335, 0.1906, 0.0124], ["Mo", "4e", 0.2731, 0.5793, 0.2319], ["Se", "4e", 0.2084, 0.6025, 0.8243], ["O", "4e", 0.0611, 0.0173, 0.2254], ["O", "4e", 0.0834, 0.7388, 0.7409], ["O", "4e", 0.1058, 0.6137, 0.0043], ["O", "4e", 0.3114, 0.088, 0.6982], ["O", "4e", 0.3163, 0.5894, 0.4414], ["O", "4e", 0.4927, 0.153, 0.3258]], "relaxed_in": "r²SCAN", "starting_structure": "a calculated one from the Materials Project"}, "ground_state": {"method": "r²SCAN", "program": "our DFT code", "energy_above_hull_meV_per_atom": 0, "magnetic_order": "none"}, "notes_on_the_results": {"notes": ["The band edges are HSE06's, by our DFT code, 4.4 eV apart. Aligned by the mean electrostatic potential, HSE06's valence-band top lies 0.63 eV below r²SCAN's, and its conduction-band bottom 0.38 eV above r²SCAN's, whose gap is 3.41 eV with the supercell's settings. Unless it is said below, a deep level stays put while those edges move, so its depth changes by that edge's shift.", "The defect's levels aren't settled, since at a charge of +5 the whole cell rearranged. Started from the same rearrangement, the perfect supercell gains nothing that matters in PBEsol, so the rearrangement is the defect's own, and reaches too far for this cell.", "The study goes on without counting those runs of the defect, so none of the numbers below is settled. That leaves no calculated state at a charge of +5, though one there may be stable. It may lie far lower, so any formation energy below may be far too high, and any charge beyond those that were calculated is a guess. As the Fermi level rises through the gap, the defect's charge goes from +3 to +1, then 0, then −1. (+3/+1) lies 1.26 eV above the valence-band top and 3.16 eV below the conduction-band bottom. It takes more than one electron at once (negative U), and there the charge +2 lies 1.20 eV higher. (+1/0) lies 1.81 eV above the valence-band top and 2.61 eV below the conduction-band bottom. (0/−1) lies 4.08 eV above the valence-band top and 0.35 eV below the conduction-band bottom.", "At a charge of +1, with six unpaired electrons and 95% of the atoms' spin on one Eu, it has 7 O at 2.34 to 2.68 Å, where Ba had 11 O at 2.77 to 3.35 Å (of which 5 O are now 3.18 to 4.04 Å away), and lies 1.1 Å off the site. At a charge of 0, with seven unpaired electrons and 97% of the atoms' spin on one Eu, it has 9 O at 2.53 to 3.16 Å, where Ba had 11 O at 2.77 to 3.35 Å (of which 2 O are now 3.25 to 3.57 Å away). At a charge of −1, with eight unpaired electrons and 85% of the atoms' spin on one Eu, it has 7 O at 2.43 to 2.91 Å, where Ba had 11 O at 2.77 to 3.35 Å (of which 4 O are now 3.11 to 3.65 Å away), and lies 0.5 Å off the site. At a charge of +3, with six unpaired electrons and 96% of the atoms' spin on one Eu, it has 8 O at 2.37 to 3.39 Å, where Ba had 11 O at 2.77 to 3.35 Å (of which 3 O are now 3.46 to 3.83 Å away), and lies 0.5 Å off the site, and 3 O atoms have moved 0.9 to 1.1 Å off their sites.", "Formation energy, not settled: 0.79 eV with the Fermi level in mid-gap (−3.55 eV at the valence-band top and 0.44 eV at the conduction-band bottom), under the conditions of growth that favour the defect most, with chemical potentials, counted from the elements at 0 K, of −7.28 eV for Eu and −7.09 eV for Ba, in equilibrium with elemental Se, solid BaMoO₄ from the Materials Project, solid BaMo₂O₅(SeO₃)₂ from the Materials Project and solid Eu₂(SeO₃)₃ (structure by analogy). Where the energy is below zero, the defect would form until it had moved the Fermi level.", "At a charge of +1 the defect can capture an electron from the conduction-band bottom, which frees 2.61 eV. Its luminescence isn't settled, since its levels aren't, so these numbers are only for information. The atoms then move, by 17.0 amu^½ Å in mass-weighted distance, and give 0.99 eV to phonons, so the emission peaks at 1.62 eV. Of that relaxation, 0.29 eV is the correction for the cell's size, mostly for the ions' polarisation beyond it. The motion and its forces are only those within the cell. By the forces that set off that motion, the phonons' mean energy is 40 meV, and so the Huang–Rhys factor is 25. That makes the band 0.47 eV wide at half its height in the cold, and 0.58 eV at 300 K. The two states' parabolas cross 0.66 eV up, which is the classical barrier to capture without light. Any error in HSE06's gap passes into these energies.", "At a charge of +5 at least one starting structure didn't settle, or rearranged the whole cell, and is left out. Where Eu has a partly filled d or f shell, its levels are less sure, since r²SCAN misplaces such a shell. Spin–orbit coupling is left out, though it is strong in the f shell of Eu."]}, "run_times": {"this_property": ["Our DFT code, r²SCAN single point (36 atoms, 24 k-points): 34 s on 4 vCPUs (AMD EPYC).", "Our DFT code, HSE06 single point with band energies (36 atoms, 12 k-points, bands at 2 k-points): 4.0 min on 16 vCPUs (AMD EPYC).", "Our DFT code, r²SCAN single point with band energies (36 atoms, 45 k-points, bands at 4 k-points): 14 s on 16 vCPUs (AMD EPYC).", "Our DFT code, r²SCAN DFPT Γ-point phonons, permittivity and Born charges with their ground state (36 atoms, 24 k-points, further k-points of its own for the field's response): 2.3 min on 16 vCPUs (AMD EPYC).", "pydefect, finite-size charge corrections, 33 runs: 2 to 4 s each on 4 vCPUs, summing to 87 s.", "Its runs, timed or not, include those on the perfect crystal, and any on an element, but not those behind its hull of competing phases."]}}